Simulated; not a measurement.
{"formula": "GaAlSb2", "space_group": "P-4m2", "property": "a dopant's or impurity's charge states, levels and formation energy", "of": {"defect": "P on Ga's site"}, "series": ["Guests on Ga's site in GaAlSb2 (P-4m2)", "P on Ga's site in different crystals"], "results": {"r²SCAN+rVV10": {"method": {"name": "r²SCAN+rVV10 supercell at one k-point, searched from several starting structures in PBEsol, corrected for its size, and set against HSE06's band edges, with the energies of the states that are stable or nearly so from a larger supercell of 96 atoms at four k-points", "program": "VASP 6.6.1 for the supercells and the alignment of the band edges, and our DFT code for the host's permittivities, gap in HSE06 and competing phases, with our own scripts for the search, the relaxations and the size correction", "known_error": "As it's run here, against 16 measured levels of s and p elements on a site (12 in Si or Ge), this method was 0.09 eV off on average, or 7% of the gap (34% at worst), where guessing mid-gap is 31% off. That passed our mark. It gave no value for 2 more. The tests of the method as it's run here weren't blind: the calculation, and our rules for which values count, were refined after results on those cases had been seen, though nothing was fitted to them. Formation energies were checked only for 8 interstitial 3d metals in Si, and were 0.43 eV (16%) from measured ones on average, and mostly too low.", "formation_energies": "They are VASP's, all shifted by under 0.01 eV, which is our DFT code's difference from it on single points at a charge of +1, each with its own elements. That is because VASP's PAW files here are lighter."}, "values": {"host_band_gap_in_HSE06_eV": 1.09, "stable_charges": [2, 1, 0], "transition_levels": [{"charges": "+2/+1", "above_valence_band_eV": 0.25, "below_conduction_band_eV": 0.84}, {"charges": "+1/0", "above_valence_band_eV": 0.61, "below_conduction_band_eV": 0.49}], "formation_energy_with_fermi_level_at_valence_band_top_eV": {"+2": 1.83, "+1": 2.08, "0": 2.68, "-1": 3.95, "-2": 5.42}, "formation_energy_with_fermi_level_in_mid_gap_eV": 2.62, "growth_for_these_energies": {"favours_the_defect": "most", "chemical_potentials_from_elements_at_0_K_eV": {"P": -0.98, "Ga": -0.41}, "in_equilibrium_with": ["elemental Sb", "solid GaSb from the Materials Project", "solid AlSb from the Materials Project", "solid AlP from the Materials Project"]}, "unpaired_electrons": {"+2": 0, "+1": 1, "0": 0}, "capture_of_a_carrier": {"check_of_the_relaxation_energy": {"method": "r²SCAN+rVV10 in VASP, on its own structures, corrected for each cell's size", "in_the_first_supercell_at_one_k_point_eV": 0.07, "in_96_atoms_with_four_k_points_eV": 0.07}, "charge_before": 0, "captures": "hole", "zero_phonon_line_eV": 0.61, "relaxation_energy_eV": 0.07, "mean_phonon_energy_meV": null, "huang_rhys_factor": null, "classical_barrier_to_nonradiative_capture_eV": null, "emission_peak_if_radiative_eV": 0.53, "emission_width_at_300_K_eV": 0.15}}, "bader_charges": {"method": "Bader's partition of r²SCAN+rVV10's density in our DFT code, on VASP's structures and spins, in units of e. They are usually much smaller than formal charges.", "by_the_cell's_charge": {"+2": {"guest": -0.53, "atom_that_it_replaces": 0.4, "nearest_neighbours": [{"element": "Sb", "count": 4, "mean_charge": -0.68, "in_the_perfect_crystal": -1.12}]}, "+1": {"guest": -0.42, "atom_that_it_replaces": 0.4, "nearest_neighbours": [{"element": "Sb", "count": 4, "mean_charge": -0.81, "in_the_perfect_crystal": -1.12}]}, "0": {"guest": -0.33, "atom_that_it_replaces": 0.4, "nearest_neighbours": [{"element": "Sb", "count": 4, "mean_charge": -0.94, "in_the_perfect_crystal": -1.12}]}}}, "second_code": {"method": "Our DFT code repeated the stable states in r²SCAN+rVV10 as single points on VASP's structures and spins, with its own PAW files and its own energies of the elements. It then searched each for a lower electronic state, with the spin free and the atoms held. The structures, the band edges, any change in a larger supercell and any hydrogen-like estimate are taken from the first calculation, so those aren't checked.", "levels_above_valence_band": {"(+2/+1)": {"VASP_eV": 0.25, "dft_eV": 0.26, "difference_as_percent_of_the_gap": 1.4}, "(+1/0)": {"VASP_eV": 0.61, "dft_eV": 0.62, "difference_as_percent_of_the_gap": 1.1}}, "formation_energy_from_the_elements_in_mid_gap": {"VASP_eV": 2.05, "dft_eV": 2.06, "difference_as_percent": 0.1}, "search_by_charge": {"+2": "It found no state more than 0.05 eV lower.", "+1": "It found no state more than 0.05 eV lower.", "0": "It found no state more than 0.05 eV lower."}}}, "HSE06": {"method": {"name": "HSE06 supercell at one k-point, with the atoms relaxed from where r²SCAN+rVV10 left them after a search in PBEsol, and corrected for its size, with r²SCAN+rVV10's changes of energy in a larger supercell of 96 atoms at four k-points", "program": "Our DFT code, after the semilocal runs in VASP 6.6.1, with our own scripts for the search, the relaxations and the size correction", "known_error": "As it's run here, against 18 measured levels of s and p elements on a site (13 in Si or Ge), this method was 0.08 eV off on average, or 9% of the gap (36% at worst), and mostly too high, where guessing mid-gap is 32% off. That passed our mark. The tests of the method as it's run here weren't blind: the calculation, and our rules for which values count, were refined after results on those cases had been seen, though nothing was fitted to them."}, "values": {"host_band_gap_eV": 1.09, "stable_charges": [2, 1, 0], "transition_levels": [{"charges": "+2/+1", "above_valence_band_eV": 0.28, "below_conduction_band_eV": 0.81}, {"charges": "+1/0", "above_valence_band_eV": 0.6, "below_conduction_band_eV": 0.49}], "capture_of_a_carrier": {"check_of_the_relaxation_energy": {"method": "r²SCAN+rVV10 in VASP, on its own structures, corrected for each cell's size", "in_the_first_supercell_at_one_k_point_eV": 0.07, "in_96_atoms_with_four_k_points_eV": 0.07}, "charge_before": 0, "captures": "hole", "zero_phonon_line_eV": 0.6, "relaxation_energy_eV": 0.1, "mean_phonon_energy_meV": 26, "huang_rhys_factor": 3.8, "classical_barrier_to_nonradiative_capture_eV": 0.67, "emission_peak_if_radiative_eV": 0.51, "emission_width_at_300_K_eV": 0.17}}}, "DD-RSH-CAM": {"method": {"name": "DD-RSH-CAM supercell at one k-point, with the atoms relaxed from where r²SCAN+rVV10 left them after a search in PBEsol, and corrected for its size, with r²SCAN+rVV10's changes of energy in a larger supercell of 96 atoms at four k-points", "program": "Our DFT code, after the semilocal runs in VASP 6.6.1, with our own scripts for the search, the relaxations and the size correction", "known_error": "As it's run here, against 16 measured levels of s and p elements on a site (13 in Si or Ge), this method was 0.10 eV off on average, or 10% of the gap (42% at worst), and mostly too high, where guessing mid-gap is 31% off. That passed our mark. It gave no value for 2 more. The tests of the method as it's run here weren't blind: the calculation, and our rules for which values count, were refined after results on those cases had been seen, though nothing was fitted to them."}, "values": {"host_band_gap_eV": 1.16, "stable_charges": [2, 1, 0], "transition_levels": [{"charges": "+2/+1", "above_valence_band_eV": 0.27, "below_conduction_band_eV": 0.9}, {"charges": "+1/0", "above_valence_band_eV": 0.58, "below_conduction_band_eV": 0.58}], "capture_of_a_carrier": {"check_of_the_relaxation_energy": {"method": "r²SCAN+rVV10 in VASP, on its own structures, corrected for each cell's size", "in_the_first_supercell_at_one_k_point_eV": 0.07, "in_96_atoms_with_four_k_points_eV": 0.07}, "charge_before": 0, "captures": "hole", "zero_phonon_line_eV": 0.58, "relaxation_energy_eV": 0.09, "mean_phonon_energy_meV": null, "huang_rhys_factor": null, "classical_barrier_to_nonradiative_capture_eV": null, "emission_peak_if_radiative_eV": 0.49, "emission_width_at_300_K_eV": 0.16}}}}, "agreement": "The functionals r²SCAN+rVV10, HSE06 and DD-RSH-CAM agree that this defect can turn positive (a donor level), and that it is stable at a charge of +2, +1 and 0. A level counts here however deep it is, and needn't dope the crystal. Of the levels that can be compared, (+1/0) differs most: r²SCAN+rVV10, HSE06 and DD-RSH-CAM put it 56%, 55% and 50% of the way up their gaps, and differ by 6% of the gap. These results aren't independent: the hybrids start from r²SCAN+rVV10's structures and spins, or from each other's, and try no other charge, and r²SCAN+rVV10 takes HSE06's band edges.", "formation_energy_from_the_elements_in_mid_gap": {"about": "The guest comes from its element at 0 K, and any atom that it replaces returns to its own, so no compound limits their chemical potentials. The Fermi level is in the middle of HSE06's gap, and each method has its own lowest charge there. The elements have r²SCAN's structures and magnetic orders in each method, but for weak moments and moves worth under 0.05 eV, and any change that r²SCAN found in a larger supercell is added in each. Unless it's noted otherwise, the r²SCAN and rev-vdW-DF2 values are VASP's, shifted by our DFT code's difference from it on single points in r²SCAN. The HSE06 value comes from the same code and supercells as its levels, with no dispersion forces. The rev-vdW-DF2 value comes from single points in VASP on r²SCAN's structures and spins, at each charge within 0.5 eV of the lowest in r²SCAN. HSE06's and rev-vdW-DF2's formation energies haven't been checked against measurements. The charge in mid-gap is +1 in r²SCAN+rVV10, +1 in HSE06, 0 in rev-vdW-DF2.", "r²SCAN+rVV10": {"program": "VASP, shifted towards our DFT code", "charge": 1, "energy_eV": 2.06}, "HSE06": {"program": "our DFT code", "charge": 1, "energy_eV": 2.21, "by_charge_with_fermi_level_at_valence_band_top_eV": {"+2": 1.38, "+1": 1.66, "0": 2.27}}, "rev-vdW-DF2": {"program": "VASP, shifted towards our DFT code", "charge": 0, "energy_eV": 1.8}, "agreement": {"on_the_sign": "they agree", "spread_eV": 0.41, "spread_as_percent_of_the_mean_size": 20}}, "explaining_quantities": {"about": "These are for the first supercell, and the charges that came out stable, except those whose energy is only an estimate. Each functional relaxes from the last one's structure, and stops once it's predicted to gain under 8 meV more (16 in r²SCAN, after its first step), so distances may be a few hundredths of an Å off its own minimum, or still the last one's. One k-point can split bonds that should be equal, by as much as 6% for a soft centre in a narrow gap, and so a splitting of that size doesn't show a real distortion. A guest's move off its site may be false too. Orbitals are Kohn–Sham ones at the supercell's one k-point, which misses the band edges, and count from that functional's own valence-band top with no correction for the cell's charge, so they aren't transition levels. The nearest atoms needn't all be bonded.", "host_band_edges_on_r²SCAN+rVV10's_structure_with_the_mean_potentials_aligned": {"r²SCAN+rVV10": {"valence_band_top_eV": 0.0, "conduction_band_bottom_eV": 0.73}, "HSE06": {"valence_band_top_eV": -0.23, "conduction_band_bottom_eV": 0.86}}, "host_static_permittivity_in_r²SCAN_principal_values": [13.6, 13.6, 13.6], "r²SCAN+rVV10": {"moments_and_shares": "within VASP's atomic spheres", "nearest_atoms_of_the_replaced_atom_Å": {"Sb": [2.65, 2.65, 2.65, 2.65]}, "by_charge": {"+2": {"no_atom_moved_in_this_functional": true, "nearest_atoms_Å": {"Sb": [2.61, 2.62, 2.62, 2.62]}, "guest_off_its_site_Å": 0.01, "largest_move_of_a_host_atom_Å": 0.09, "the_cell's_moment_μB": 0, "highest_filled_orbital": {"eV": -0.27, "percent_on_the_guest": 1}, "lowest_empty_orbital": {"eV": 0.38, "percent_on_the_guest": 18}}, "+1": {"no_atom_moved_in_this_functional": true, "nearest_atoms_Å": {"Sb": [2.65, 2.66, 2.67, 2.67]}, "guest_off_its_site_Å": 0.02, "largest_move_of_a_host_atom_Å": 0.06, "the_cell's_moment_μB": 1, "moment_on_the_guest_μB": 0.08, "highest_filled_orbital": {"eV": 0.27, "percent_on_the_guest": 18}, "lowest_empty_orbital": {"eV": 0.56, "percent_on_the_guest": 18}}, "0": {"no_atom_moved_in_this_functional": true, "nearest_atoms_Å": {"Sb": [2.66, 2.7, 2.71, 2.71]}, "guest_off_its_site_Å": 0.05, "largest_move_of_a_host_atom_Å": 0.12, "the_cell's_moment_μB": 0, "highest_filled_orbital": {"eV": 0.46, "percent_on_the_guest": 18}, "lowest_empty_orbital": {"eV": 1.29, "percent_on_the_guest": 15}}}}, "HSE06": {"moments_and_shares": "Hirshfeld's and Voronoi's, in our DFT code", "nearest_atoms_of_the_replaced_atom_Å": {"Sb": [2.65, 2.65, 2.66, 2.66]}, "by_charge": {"+2": {"nearest_atoms_Å": {"Sb": [2.6, 2.61, 2.61, 2.62]}, "guest_off_its_site_Å": 0.01, "largest_move_of_a_host_atom_Å": 0.09, "the_cell's_moment_μB": 0, "highest_filled_orbital": {"eV": -0.31, "percent_on_the_guest": 1}, "lowest_empty_orbital": {"eV": 0.78, "percent_on_the_guest": 12}}, "+1": {"no_atom_moved_in_this_functional": true, "nearest_atoms_Å": {"Sb": [2.65, 2.66, 2.67, 2.67]}, "guest_off_its_site_Å": 0.02, "largest_move_of_a_host_atom_Å": 0.06, "the_cell's_moment_μB": 1, "moment_on_the_guest_μB": 0.08, "highest_filled_orbital": {"eV": 0.38, "percent_on_the_guest": 11}, "lowest_empty_orbital": {"eV": 0.9, "percent_on_the_guest": 11}}, "0": {"no_atom_moved_in_this_functional": true, "nearest_atoms_Å": {"Sb": [2.67, 2.7, 2.71, 2.71]}, "guest_off_its_site_Å": 0.05, "largest_move_of_a_host_atom_Å": 0.12, "the_cell's_moment_μB": 0, "highest_filled_orbital": {"eV": 0.54, "percent_on_the_guest": 11}, "lowest_empty_orbital": {"eV": 1.67, "percent_on_the_guest": 14}}}}, "DD-RSH-CAM": {"moments_and_shares": "Hirshfeld's and Voronoi's, in our DFT code", "nearest_atoms_of_the_replaced_atom_Å": {"Sb": [2.66, 2.66, 2.66, 2.66]}, "by_charge": {"+2": {"nearest_atoms_Å": {"Sb": [2.6, 2.6, 2.61, 2.61]}, "guest_off_its_site_Å": 0.01, "largest_move_of_a_host_atom_Å": 0.09, "the_cell's_moment_μB": 0, "highest_filled_orbital": {"eV": -0.3, "percent_on_the_guest": 1}, "lowest_empty_orbital": {"eV": 0.77, "percent_on_the_guest": 11}}, "+1": {"nearest_atoms_Å": {"Sb": [2.63, 2.65, 2.66, 2.66]}, "guest_off_its_site_Å": 0.01, "largest_move_of_a_host_atom_Å": 0.05, "the_cell's_moment_μB": 1, "moment_on_the_guest_μB": 0.09, "highest_filled_orbital": {"eV": 0.36, "percent_on_the_guest": 11}, "lowest_empty_orbital": {"eV": 0.9, "percent_on_the_guest": 11}}, "0": {"nearest_atoms_Å": {"Sb": [2.65, 2.69, 2.7, 2.7]}, "guest_off_its_site_Å": 0.04, "largest_move_of_a_host_atom_Å": 0.1, "the_cell's_moment_μB": 0, "highest_filled_orbital": {"eV": 0.51, "percent_on_the_guest": 11}, "lowest_empty_orbital": {"eV": 1.68, "percent_on_the_guest": 12}}}}}, "structure": {"host": {"relaxed_in": "r²SCAN+rVV10", "relaxed_by": "our DFT code", "cell": {"a": 4.338, "c": 6.129}, "sites": [["Ga", "1a", 0, 0, 0], ["Al", "1c", 0.5, 0.5, 0.5], ["Sb", "2g", 0, 0.5, 0.2487]], "starting_structure": "an ordered model of a disordered alloy, made by putting other elements into a structure from the Materials Project or the Crystallography Open Database and relaxing it with the learned potential PET-OMat"}, "defect_in_r²SCAN+rVV10": {"supercell_vectors_Å": [[-4.338, -8.677, -6.129], [4.338, -8.677, 6.129], [-8.677, 4.338, 6.129]], "the_16_nearest_atoms_from_the_guest_by_charge_Å": {"+2": [["Sb", -0.01, 2.14, 1.49], ["Sb", -0.01, -2.15, 1.5], ["Sb", -2.16, 0.01, -1.48], ["Sb", 2.15, 0.01, -1.5], ["Al", 2.12, -2.2, -3.05], ["Al", 2.21, 2.09, 3.06], ["Al", -2.12, -2.2, -3.05], ["Al", 2.13, 2.21, -3.05], ["Al", -2.12, 2.21, -3.06], ["Al", 2.21, -2.12, 3.07], ["Al", -2.21, 2.12, 3.07], ["Al", -2.21, -2.13, 3.07], ["Ga", 4.35, -0.02, 0.05], ["Ga", -4.36, 0.0, 0.1], ["Ga", -0.02, -4.37, -0.05], ["Ga", 0.03, 4.37, -0.05]], "+1": [["Sb", -2.17, 0.0, -1.52], ["Sb", 2.16, 0.0, -1.55], ["Sb", -0.02, 2.21, 1.49], ["Sb", -0.02, -2.22, 1.48], ["Al", 2.17, 2.14, 3.04], ["Al", 2.17, -2.15, 3.04], ["Al", -2.2, -2.15, 3.05], ["Al", 2.13, -2.19, -3.07], ["Ga", 4.33, -0.01, 0.02], ["Al", -2.2, 2.15, 3.05], ["Al", -2.14, 2.19, -3.07], ["Al", -2.14, -2.19, -3.07], ["Al", 2.14, 2.19, -3.08], ["Ga", -4.35, 0.0, 0.04], ["Ga", 0.0, 4.38, -0.05], ["Ga", -0.01, -4.38, -0.05]], "0": [["Sb", -2.17, 0.0, -1.54], ["Sb", 2.17, -0.01, -1.61], ["Sb", -0.06, -2.27, 1.47], ["Sb", -0.06, 2.27, 1.47], ["Al", 2.11, -2.18, 3.01], ["Al", 2.11, 2.2, 3.02], ["Ga", 4.3, -0.01, -0.01], ["Al", -2.21, 2.19, 3.03], ["Al", -2.21, -2.19, 3.03], ["Ga", -4.35, 0.0, -0.01], ["Al", -2.17, -2.18, -3.08], ["Al", 2.12, -2.2, -3.11], ["Al", -2.17, 2.18, -3.08], ["Al", 2.14, 2.18, -3.11], ["Ga", -0.03, 4.39, -0.05], ["Ga", -0.03, -4.4, -0.05]]}}}, "notes": {"on all the methods": ["Charges from +2 to −2 were calculated, in a supercell of 48 atoms whose images lie 11.5 Å apart. There, at one mean-value k-point, away from Γ, VASP relaxed 54 defect structures with PBEsol, and then, with r²SCAN+rVV10, the best at each charge that the defect held. A relaxation stops, often at its first step in the second functional, once it is predicted to gain under 4 meV more in the first or 8 meV in the second (16 after its first step), and that gain is counted. One that runs out of steps may have up to 50 meV left. The size correction (after Kumagai and Oba) uses a static permittivity of 13.6. Of the structures in PBEsol, 24 began from random distortions, at charges of +2, +1, 0 and −1. Where PBEsol left other forms near the best there, the lowest few were relaxed in r²SCAN+rVV10 too. Last, seven in PBEsol began from the best structure of a nearby charge, which led to a lower state at a charge of −2. That stage, with its finds carried to nearby charges, lowered the first supercell's own state by 0.17 eV at −2.", "That near the valence-band top, and at so high a charge, (+2/+1) may not lie in the gap at all, given the error of the correction for the cell's size.", "Only the nearest neighbours are listed, so longer bonds may be left out.", "Every value leaves out spin–orbit coupling, which in r²SCAN+rVV10 narrows the host's gap by 0.21 eV (28%).", "The host was relaxed with its symmetry kept. On a coarser k-mesh that both codes took, VASP's gap with the supercell's PAW files differs from our DFT code's in HSE06 by +0.032 eV (+2.9%), and in DD-RSH-CAM by +0.132 eV (+11.2%). The conduction-band bottom is set by our DFT code's gap, so depths below it from VASP's cells would change by as much against VASP's own.", "DD-RSH-CAM's share of exact exchange comes from the electronic permittivity in r²SCAN, and wasn't made self-consistent. Fitted to the screening in the random-phase approximation on r²SCAN's bands, its inverse range is 1.15 Å⁻¹.", "The search can still miss a lower structure. In 91 settled defects of a random sample, twelve further random starting structures at each charge that they held lowered the least energy at some Fermi level by over 0.1 eV in 11, in r²SCAN's first supercell. The median of those falls was 0.4 eV (17% of the gap), and the largest 1.9 eV. Counting unstable charges too, 27 of 424 states fell by over 0.1 eV. This record's values include no such further random structures.", "At a charge of −2, the search's last stage replaced its earlier state, for a gain of under 0.5 eV. That earlier state could still be the lower in a larger supercell or a hybrid.", "To scale any error here, 0.1 eV is 9.1% of this crystal's gap in HSE06. The tests and other runs of ours that the methods' notes cite mostly used earlier builds of the programs."], "on r²SCAN+rVV10": ["Aligned by the mean electrostatic potential, HSE06's valence-band top lies 0.23 eV below r²SCAN+rVV10's, and its conduction-band bottom 0.13 eV above r²SCAN+rVV10's, whose gap is 0.73 eV with the supercell's settings. Unless it is said below, a deep level stays put while those edges move, so its depth changes by that edge's shift.", "With r²SCAN+rVV10, VASP also relaxed the states that are stable or nearly so in a larger supercell, of 96 atoms whose images lie 15.0 Å apart, and corrected them likewise. That changed their energies by −0.01 eV at +2, +0.01 eV at +1 and −0.01 eV at 0. In that cell they and the perfect crystal were last relaxed with four k-points in place of one, which by itself changed their energies by up to 0.14 eV. One more state was run in that cell, but at a charge of −1, a carrier that was held in the first cell didn't stay localised there by our test, which can be too strict, so its energy is less sure. The results include those changes, while the structures and the relaxation that follows a capture are the first cell's. Any other charge takes the change of the nearest one that was repeated. Counting from the valence-band top, the first cell alone gave (+2/+1) at 0.23 eV; (+1/0) at 0.62 eV.", "No negative state was found to be stable in the gap (though the crossing (0/−1) lies only 0.18 eV inside the conduction band).", "At a charge of +2, it has 4 Sb at 2.62 Å, where Ga had 4 Sb at 2.65 Å. At a charge of +1, with one unpaired electron and 72% of the atoms' spin on four Sb and one P, it has 4 Sb at 2.66 Å, where Ga had 4 Sb at 2.65 Å. At a charge of 0, it has 4 Sb at 2.66 to 2.71 Å, where Ga had 4 Sb at 2.65 Å.", "At a charge of −2 it or the atoms near it can rearrange, but the best such structure that was found misses being stable by 0.56 eV where it comes nearest: it has 3 Sb at 2.47 to 2.97 Å and 1 Al at 2.54 Å, where Ga had 4 Sb at 2.65 Å (of which 1 Sb is now 4.09 Å away), and lies 1.8 Å off the site.", "These energies put the crystal 4 meV per atom above its competing phases of other formulas, which is within the functional's error, so it is taken as level with them, which narrows the chemical potentials' range or fixes them.", "At a charge of 0 the defect can capture a hole from the valence-band top, which frees 0.61 eV. The atoms then move, by 2.0 amu^½ Å in mass-weighted distance, and give 0.07 eV to phonons, so the emission peaks at 0.53 eV. They relax too little within the cell for the phonons' energy to be told from noise, but by a classical estimate the band is 0.15 eV wide at half its height at 300 K. As it came, that energy is 26 meV, for a Huang–Rhys factor of 2.8, which is only for information. The two states' parabolas cross 0.95 eV up, which is the classical barrier to capture without light. Any error in HSE06's gap passes into these energies. With so little relaxation the barrier can't be told from noise either. In our tests of an earlier version of this method in GaN, emission peaks were 0.15 to 0.9 eV too low, or 4 to 26% of its gap.", "The chemical potentials rest on energies at 0 K in r²SCAN+rVV10, by our DFT code, of the elements, the host and any competing phases, each relaxed within its symmetry and searched for lower magnetic states in small cells. Those phases were picked from lists of known and predicted crystals by earlier calculations and learned potentials' estimates, so one may have been missed. Unmeasured cells that seem to be only the host with a little of the guest weren't counted."], "on HSE06": ["Our DFT code then relaxed the perfect cell and five of the defect's structures in HSE06, on the same lattice but without dispersion forces. The perfect cell's atoms moved by up to 0.01 Å, which gained 0.00 eV, and the defect's structures were given the same moves beforehand. The valence-band top and the gap of 1.09 eV are HSE06's by our DFT code for the crystal's own cell, whose atoms were relaxed likewise, but on a k-mesh and with its symmetry kept. That hardly changed the gap.", "At each structure's end our DFT code searched for a lower electronic state, with the net spin free. The atoms were held in that search, so it can miss a state that is lower only once they have moved. For the states that count it found none more than 0.03 eV lower.", "With r²SCAN+rVV10, VASP also relaxed the states that are stable or nearly so in a larger supercell, of 96 atoms whose images lie 15.0 Å apart, and corrected them likewise. That changed their energies by −0.01 eV at +2, +0.01 eV at +1 and −0.01 eV at 0. In that cell they and the perfect crystal were last relaxed with four k-points in place of one, which by itself changed their energies by up to 0.14 eV. One more state was run in that cell, but at a charge of −1, a carrier that was held in the first cell didn't stay localised there by our test, which can be too strict, so its energy is less sure. HSE06 wasn't run in that cell, and its energies at those charges are given the same changes. Any other charge takes the change of the nearest one that was repeated.", "As the Fermi level rises through the gap, the defect's charge goes from +2 to +1, then 0. (+2/+1) lies 0.28 eV above the valence-band top and 0.81 eV below the conduction-band bottom. (+1/0) lies 0.60 eV above the valence-band top and 0.49 eV below the conduction-band bottom. No negative state was found to be stable in the gap (though the crossing (0/−1) lies only 0.17 eV inside the conduction band).", "Counting from the valence-band top, the study from r²SCAN+rVV10's energies, in the same gap, has (+2/+1) at 0.25 eV; (+1/0) at 0.61 eV.", "At a charge of +2, it has 4 Sb at 2.61 Å, where Ga had 4 Sb at 2.65 Å. At a charge of +1, with one unpaired electron and 63% of the atoms' spin on four Sb and one P, it has 4 Sb at 2.66 Å, where Ga had 4 Sb at 2.65 Å. At a charge of 0, it has 4 Sb at 2.67 to 2.71 Å, where Ga had 4 Sb at 2.65 Å.", "At a charge of −2 it can rearrange, but the best such structure that was found misses being stable by 0.52 eV where it comes nearest: it has 2 Sb at 2.45 to 2.56 Å and 1 Al at 2.54 Å, where Ga had 4 Sb at 2.65 Å (of which 2 Sb are now 3.00 to 4.05 Å away), and lies 1.8 Å off the site.", "The defect's own relaxation in HSE06 gained 0.00 eV at +2, 0.00 eV at +1, 0.00 eV at 0, 0.01 eV at −1 and 0.02 eV at −2.", "At a charge of 0 the defect can capture a hole from the valence-band top, which frees 0.60 eV. The atoms then move, by 2.0 amu^½ Å in mass-weighted distance, and give 0.10 eV to phonons, so the emission peaks at 0.51 eV. By the forces that set off that motion, the phonons' mean energy is 26 meV, and so the Huang–Rhys factor is 3.8. That makes the band 0.12 eV wide at half its height in the cold, and 0.17 eV at 300 K. The two states' parabolas cross 0.67 eV up, which is the classical barrier to capture without light. Any error in HSE06's gap passes into these energies. Stiff modes rule the phonons' mean energy, so the Huang–Rhys factor is a lower bound. This hybrid's light, as it's calculated here, wasn't checked against measurement."], "on DD-RSH-CAM": ["Our DFT code then relaxed the perfect cell and five of the defect's structures in DD-RSH-CAM, on the same lattice but without dispersion forces. The perfect cell's atoms moved by up to 0.02 Å, which gained 0.02 eV, and the defect's structures were given the same moves beforehand. The valence-band top and the gap of 1.16 eV are DD-RSH-CAM's by our DFT code for the crystal's own cell, whose atoms were relaxed likewise, but on a k-mesh and with its symmetry kept. That narrowed the gap by 0.01 eV. DD-RSH-CAM's share of exact exchange falls from 100% at short range to 8% at long range, which is the inverse of the crystal's electronic permittivity, and is half way between at 0.4 Å.", "At each structure's end our DFT code searched for a lower electronic state, with the net spin free. The atoms were held in that search, so it can miss a state that is lower only once they have moved. For the states that count it found none more than 0.03 eV lower.", "With r²SCAN+rVV10, VASP also relaxed the states that are stable or nearly so in a larger supercell, of 96 atoms whose images lie 15.0 Å apart, and corrected them likewise. That changed their energies by −0.01 eV at +2, +0.01 eV at +1 and −0.01 eV at 0. In that cell they and the perfect crystal were last relaxed with four k-points in place of one, which by itself changed their energies by up to 0.14 eV. One more state was run in that cell, but at a charge of −1, a carrier that was held in the first cell didn't stay localised there by our test, which can be too strict, so its energy is less sure. DD-RSH-CAM wasn't run in that cell, and its energies at those charges are given the same changes. Any other charge takes the change of the nearest one that was repeated.", "As the Fermi level rises through the gap, the defect's charge goes from +2 to +1, then 0. (+2/+1) lies 0.27 eV above the valence-band top and 0.90 eV below the conduction-band bottom. (+1/0) lies 0.58 eV above the valence-band top and 0.58 eV below the conduction-band bottom. No negative state was found to be stable in the gap (though the crossing (0/−1) lies only 0.13 eV inside the conduction band).", "Counting from the valence-band top, the study from r²SCAN+rVV10's energies, in HSE06's gap of 1.1 eV, has (+2/+1) at 0.25 eV; (+1/0) at 0.61 eV. That puts (+2/+1) 0.84 eV and (+1/0) 0.49 eV below HSE06's conduction-band bottom.", "At a charge of +2, it has 4 Sb at 2.61 Å, where Ga had 4 Sb at 2.66 Å. At a charge of +1, with one unpaired electron and 62% of the atoms' spin on four Sb and one P, it has 4 Sb at 2.63 to 2.66 Å, where Ga had 4 Sb at 2.66 Å. At a charge of 0, it has 4 Sb at 2.65 to 2.70 Å, where Ga had 4 Sb at 2.66 Å.", "At a charge of −2 it can rearrange, but the best such structure that was found misses being stable by 0.39 eV where it comes nearest: it has 3 Sb at 2.45 to 2.99 Å and 1 Al at 2.53 Å, where Ga had 4 Sb at 2.66 Å (of which 1 Sb is now 4.04 Å away), and lies 1.8 Å off the site.", "The defect's own relaxation in DD-RSH-CAM gained 0.01 eV at +2, 0.01 eV at +1, 0.01 eV at 0, 0.02 eV at −1 and 0.03 eV at −2.", "At a charge of 0 the defect can capture a hole from the valence-band top, which frees 0.58 eV. The atoms then move, by 1.8 amu^½ Å in mass-weighted distance, and give 0.09 eV to phonons, so the emission peaks at 0.49 eV. They relax too little within the cell for the phonons' energy to be told from noise, but by a classical estimate the band is 0.16 eV wide at half its height at 300 K. As it came, that energy is 26 meV, for a Huang–Rhys factor of 3.4, which is only for information. The two states' parabolas cross 0.67 eV up, which is the classical barrier to capture without light. Any error in DD-RSH-CAM's gap passes into these energies. With so little relaxation the barrier can't be told from noise either. This hybrid's light, as it's calculated here, wasn't checked against measurement."]}, "run_times": ["HSE06 single point, with a search for lower states, in our DFT code, 2 runs (48 atoms): 128 to 136 s each on 8 vCPUs (AMD EPYC).", "HSE06 relaxation, with a search for lower states, in our DFT code, 6 runs (48 atoms): 73 to 777 s each on 8 vCPUs (AMD EPYC, Intel Xeon).", "HSE06 band edges of the host in our DFT code (4 atoms): 7 s on 16 vCPUs (AMD EPYC).", "HSE06 relaxation of the host's own cell in our DFT code (4 atoms): 20 s on 8 vCPUs (Intel Xeon).", "HSE06 band edges of the host in our DFT code (4 atoms): 28 s on 8 vCPUs (Intel Xeon).", "DD-RSH-CAM single point, with a search for lower states, in our DFT code, 2 runs (48 atoms): 149 to 204 s each on 8 vCPUs (AMD EPYC).", "DD-RSH-CAM relaxation, with a search for lower states, in our DFT code, 6 runs (48 atoms): 109 to 1,411 s each on 8 vCPUs (AMD EPYC, Intel Xeon).", "DD-RSH-CAM band edges of the host in our DFT code (4 atoms): 7 s on 16 vCPUs (AMD EPYC).", "DD-RSH-CAM relaxation of the host's own cell in our DFT code (4 atoms): 11 s on 8 vCPUs (AMD EPYC).", "DD-RSH-CAM band edges of the host in our DFT code (4 atoms): 43 s on 8 vCPUs (Intel Xeon).", "HSE06 single point of a reference in our DFT code, 2 runs (4 atoms): 9 to 23 s each on 8 vCPUs (AMD EPYC).", "r²SCAN+rVV10 single point, with a search for lower states, in our DFT code, 4 runs (48 atoms): 50 to 106 s each on 8 vCPUs (AMD EPYC, Intel Xeon).", "r²SCAN+rVV10 single point of a reference in our DFT code, 2 runs (4 atoms): 5 to 6 s each on 8 vCPUs (AMD EPYC)."]}